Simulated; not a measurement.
{"formula": "Rh3PdAl4", "space_group": "P4/mmm", "property": "orbital make-up of the electronic states", "method": {"name": "r²SCAN, with Löwdin's projections of the states", "program": "our DFT code", "known_error": "In our tests on 61 crystals, our DFT code and VASP agreed within 0.05 eV on a centre and 1 point on a share nine times in ten, but another choice of orbitals often changes a share by 10 to 60% of itself, and typically moves a centre by 0.1 eV, or by 0.3 for an early metal's d and 0.7 for a metal's p."}, "notes": ["Our DFT code projects the states on free atoms' orbitals, made orthogonal by Löwdin's method, and our own script averages over energy, so counts and shares are approximate.", "A shell's centre is the mean energy of the middle 80% of its filled states, over all its element's atoms, and its marks are the means around their 10% and 90% points. Its count includes its share of the bonds, so a formally empty shell has one too.", "Energies are from the Fermi level, and states are counted down to −12 eV, or −17 for Al 3p. A shell may have gaps between its marks, so its centre is a mean and needn't be a level. Weight in a distant band can pull a mark far out, and the centre too.", "Densities of states are of both spins, and are converged to about 5%, except beside narrow peaks and in dips. Those at the Fermi level are averaged over about 0.1 eV, so beside a steep edge they take in its tail.", "The rest of the states lies in shells that aren't named, such as most elements' outer s, or in no orbital, as between the atoms. Most metals' empty p shells aren't projected on, so their neighbours' counts and shares take in part of that weight."], "structure": {"cell": {"a": 2.947, "c": 12.417}, "sites": [["Rh", "1a", 0, 0, 0], ["Rh", "2g", 0, 0, 0.2445], ["Pd", "1b", 0, 0, 0.5], ["Al", "2h", 0.5, 0.5, 0.1224], ["Al", "2h", 0.5, 0.5, 0.3679]], "relaxed_in": "r²SCAN", "starting_structure": "a calculated one from the Alexandria database"}, "values": {"filled_shells": {"Rh 4d": {"electrons_per_atom": 8.5, "centre_eV": -3.42, "lower_mark_eV": -5.8, "upper_mark_eV": -1.7}, "Pd 4d": {"electrons_per_atom": 9.4, "centre_eV": -4.16, "lower_mark_eV": -6.1, "upper_mark_eV": -2.4}, "Al 3p": {"electrons_per_atom": 2.1, "centre_eV": -4.65, "lower_mark_eV": -8.1, "upper_mark_eV": -1.3}}, "states_at_the_fermi_level_per_eV_per_atom": 0.31, "mean_states_per_eV_per_atom_in_ranges_from_the_fermi_level": {"−1.5 to 0 eV": 0.26, "−0.3 to 0 eV": 0.29, "0 to 0.3 eV": 0.28, "0 to 1.5 eV": 0.35}, "shares_at_the_fermi_level_percent": {"Rh 4d": 48, "Al 3p": 31, "Pd 4d": 11, "the rest": 11}, "states_at_the_fermi_level_per_eV_per_atom_of_its_element": {"Rh 4d": 0.39, "Pd 4d": 0.27, "Al 3p": 0.19}}, "ground_state": {"method": "r²SCAN", "program": "our DFT code", "energy_above_hull_meV_per_atom": 24, "magnetic_order": "none"}, "notes_on_the_results": {"notes": ["Within 1.5 eV of the Fermi level the density of states, per eV and atom and averaged over about 0.1 eV, is highest (0.54) at +0.70 eV. It stays above half of that from +0.33 to +1.43 eV. Within 1.5 eV of the Fermi level it is lowest (0.18) at −0.80 eV."]}, "run_times": {"this_property": ["Our DFT code, r²SCAN single point with density of states (8 atoms, 432 k-points, 2,904-point k-mesh for the density of states): 11 s on 16 vCPUs (AMD EPYC)."]}}